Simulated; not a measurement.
{"material": "amorphous SiO₂/largely crystalline HfO₂ with an oxide layer of 75% Y and 25% Nb", "family": "dipole layers between amorphous silica and largely crystalline hafnia", "design": {"dopant": "Nb", "codopant": "Y", "share": 75}, "added_cations_1e14_per_cm2": {"Nb": 1.81, "Y": 5.44}, "method": "Learned potentials made this structure. NEP89 quenched the two films, and PET-MAD relaxed them, and then, with every mass set to 25 u, melted the middle of the stack at 5000 K, held it at 3200 K for 4.5 ps, cooled it to 1400 K in 9 ps and then to 100 K, and relaxed it. r²SCAN at 500 eV (PAW, Γ point, dipole correction) then relaxed it for up to 12 steps, towards 0.12 eV/Å. Atoms tagged 0 stayed where the potentials put them, and those tagged 2 moved as one body. The undoped stacks' and crystalline oxides' values were calculated beforehand in the DFT code, with the same PAW files. A threshold shift is the vacuum step of a blank, which is the same stack with a layer of HfO₂, less this stack's.", "check_against_measurements": "This method missed its check: for six elements, differences between mean shifts were 0.32 V off, where 0.25 was allowed and predicting no change gives 0.44. That supports a large change's direction, and not its size. The other quantities are unchecked. No measured shift was compared for Nb. Measured with Y alone, in other stacks: −0.14 V for 0.1 nm of its oxide, and −0.22 V for 0.7 nm (Zheng et al., IEEE Transactions on Electron Devices, 2022).", "limits": "There is no silicon channel, gate metal or fixed charge, and the layer was put at the interface by hand. The potentials have no explicit long-range electrostatics. PET-MAD's energies favour large dipoles more than r²SCAN's do, so it probably exaggerates differences between layers. The slab's free faces can set its gap. The melt's height is fixed by an assumed volume for each oxide, which the added thickness mostly repeats.", "note": "This is one small glass. Its step scatters from glass to glass by 0.6 to 1.2 V, depending on the layer, so only the mean of many is a prediction. A state's shares are as the DFT code divides it among the atoms, and another division would give other shares.", "zero_of_the_shifts": "The blank only adds HfO₂ to HfO₂, which should shift nothing, yet its vacuum step lies 0.26 ± 0.05 V from that of the stack with no layer, for an unknown cause. So the zero of these shifts is unsure by about that much, and those from the blank were mostly more negative than the measured ones.", "threshold_shift_of_all_cells_V": {"mean": -0.374, "standard_error": 0.071, "cells": 128, "mean_from_the_stack_with_no_layer": -0.109}, "r2SCAN": {"vacuum_step_hafnia_less_silica_eV": -0.595, "slab_gap_eV": 2.729, "highest_filled_state_shares": {"O": 0.95, "Si": 0.0, "Hf": 0.05, "Nb": 0.0, "Y": 0.0}, "lowest_empty_state_shares": {"O": 0.31, "Si": 0.02, "Hf": 0.0, "Nb": 0.66, "Y": 0.01}, "threshold_shift_V": -1.332, "largest_force_left_eV_per_angstrom": 0.086, "dopants": {"Nb": {"effective_coordination_number": 4.7, "oxygen_bond_angstrom": 1.93, "share_of_its_oxygens_on_Si": 0.4, "share_of_its_oxygens_on_Hf": 0.3}, "Y": {"effective_coordination_number": 5.69, "oxygen_bond_angstrom": 2.27, "share_of_its_oxygens_on_Si": 0.34, "share_of_its_oxygens_on_Hf": 0.66}}, "Si_O_Si_bridges": 41, "oxygens_on_one_Si": 14, "O_O_bonds": 0}, "structure_from_the_learned_potentials": {"cell_angstrom": [10.5, 10.5, 29.0], "elements": "O O O O Si O O Si Si Si O O Si O O O O Si Si O O O O O Si Si O Si O O O O O Si Si Si O Si Si Si Si O O O O O O Si O O O O O O O O O O Si Si Si O O Si O O Si O O O Si O O O O O Hf O O Hf O O O O Hf O O O O O O O Hf O Hf O Hf O O Hf O O Hf Hf Hf Hf O Hf Hf O O Hf O O Hf O O O O O O Hf Hf O Hf O O O O O Hf Hf Hf O O Hf O Hf O O Hf O O O O Nb Y O O O Y Nb Y O O O O O Y O O Y O O O Y", "tags": "1011010000011000100100010110010101111111100011011001010111101110100100012111122221221221111122111222111211122112121221212111211212122222122112221111111111111111111111", "positions_angstrom": [[9.762, 4.33, 10.231], [8.428, 9.501, 7.262], [1.114, 2.609, 9.541], [7.856, 7.36, 12.296], [6.46, 1.243, 5.785], [7.822, 0.578, 13.505], [7.334, 5.438, 5.502], [0.918, 10.482, 6.299], [5.293, 10.36, 8.03], [8.407, 6.592, 5.961], [3.147, 2.494, 5.868], [7.308, 3.434, 10.463], [8.743, 10.302, 14.6], [2.041, 4.934, 5.838], [6.105, 4.55, 7.752], [6.341, 0.931, 7.378], [4.866, 10.343, 9.619], [0.314, 2.493, 8.112], [7.405, 8.448, 7.957], [2.129, 10.192, 9.666], [0.814, 1.424, 7.022], [8.409, 8.034, 5.13], [5.873, 8.886, 7.569], [4.801, 5.163, 10.003], [0.693, 5.272, 6.706], [7.228, 7.378, 10.792], [3.306, 1.104, 11.438], [3.574, 0.929, 5.913], [9.287, 2.164, 8.505], [5.198, 2.618, 9.362], [3.861, 0.274, 7.389], [0.045, 6.733, 13.408], [2.281, 0.068, 5.401], [0.799, 9.467, 9.125], [0.224, 7.954, 14.497], [8.295, 4.628, 10.801], [3.6, 6.309, 12.107], [1.603, 6.645, 9.446], [9.035, 1.113, 9.755], [4.188, 2.151, 12.255], [3.483, 10.24, 10.553], [7.872, 6.982, 7.453], [10.147, 10.115, 5.351], [5.003, 0.852, 5.115], [9.542, 1.071, 15.292], [0.688, 7.971, 9.729], [0.218, 3.897, 7.371], [6.395, 2.133, 10.351], [3.561, 9.049, 11.596], [9.927, 5.966, 5.935], [1.153, 6.205, 7.934], [5.602, 7.436, 10.891], [7.592, 0.254, 5.125], [1.791, 8.276, 14.755], [3.555, 4.084, 7.879], [7.431, 0.931, 9.954], [3.192, 7.123, 9.505], [3.604, 3.604, 11.808], [0.173, 3.106, 10.781], [6.264, 4.364, 6.12], [4.269, 6.58, 10.598], [9.957, 10.303, 9.565], [7.719, 5.961, 10.172], [4.898, 4.13, 8.792], [9.609, 1.877, 11.132], [6.743, 2.852, 5.67], [3.355, 4.049, 6.253], [1.529, 5.558, 10.656], [0.94, 9.397, 7.503], [4.732, 4.597, 5.565], [8.635, 9.6, 5.652], [7.585, 8.447, 9.598], [4.518, 9.659, 22.069], [5.504, 9.671, 18.887], [9.102, 9.921, 18.132], [5.915, 2.31, 18.974], [1.999, 2.763, 19.738], [7.287, 0.913, 23.829], [1.989, 9.658, 21.863], [0.747, 2.66, 23.451], [7.286, 7.916, 23.841], [6.881, 2.653, 15.126], [7.286, 4.408, 23.835], [4.843, 4.414, 23.878], [8.655, 6.141, 13.734], [4.843, 7.908, 23.88], [4.522, 2.662, 22.064], [7.734, 7.582, 17.656], [8.453, 7.842, 20.26], [8.392, 4.436, 20.221], [0.808, 4.269, 19.509], [1.657, 1.315, 16.195], [5.992, 2.66, 23.458], [9.765, 9.659, 22.072], [4.373, 7.83, 18.629], [5.75, 6.462, 19.173], [7.866, 2.688, 19.417], [4.845, 0.912, 23.88], [7.238, 6.168, 21.88], [5.99, 9.659, 23.461], [9.005, 2.302, 17.874], [3.182, 8.139, 20.246], [6.558, 7.957, 15.894], [0.741, 6.16, 23.454], [4.53, 0.925, 18.483], [1.86, 9.745, 19.754], [0.922, 0.997, 19.072], [3.404, 7.91, 22.349], [5.986, 6.161, 23.461], [0.586, 9.453, 16.737], [8.423, 1.006, 20.272], [8.651, 7.912, 22.362], [8.726, 4.453, 15.014], [7.236, 9.661, 21.876], [7.882, 6.188, 19.332], [4.52, 6.162, 22.061], [10.099, 4.414, 23.882], [5.769, 8.697, 14.216], [2.04, 7.913, 23.827], [3.284, 0.903, 20.176], [9.767, 6.164, 22.068], [1.377, 6.157, 19.638], [10.254, 0.878, 17.308], [3.257, 2.746, 18.093], [3.406, 4.411, 22.346], [4.768, 7.902, 16.662], [9.725, 7.331, 15.665], [1.993, 2.662, 21.863], [0.747, 8.184, 19.234], [2.04, 4.407, 23.82], [2.443, 9.99, 16.078], [3.408, 0.91, 22.346], [8.654, 4.412, 22.361], [10.1, 0.912, 23.881], [9.769, 2.664, 22.068], [0.745, 9.658, 23.453], [7.204, 4.499, 17.841], [8.657, 0.911, 22.358], [2.04, 0.908, 23.817], [3.356, 4.252, 20.27], [9.791, 8.06, 17.631], [1.99, 6.166, 21.867], [10.098, 7.908, 23.885], [7.242, 2.666, 21.874], [8.418, 4.587, 12.45], [2.3, 4.777, 12.395], [7.538, 9.655, 19.625], [3.051, 9.698, 18.05], [4.545, 0.997, 16.486], [9.845, 9.264, 13.995], [5.681, 0.464, 14.599], [6.919, 4.318, 15.988], [3.77, 8.222, 13.49], [3.592, 10.118, 14.48], [6.914, 6.145, 15.055], [7.675, 9.681, 15.675], [9.885, 6.258, 18.613], [5.006, 4.28, 16.304], [4.711, 4.495, 18.598], [4.236, 2.115, 13.858], [5.752, 1.87, 11.828], [8.718, 2.61, 13.792], [2.97, 6.233, 18.409], [2.428, 4.559, 14.188], [0.818, 3.451, 12.218], [3.289, 2.845, 15.726]]}, "structure_after_r2SCAN": {"cell_angstrom": [10.5, 10.5, 29.0], "elements": "O O O O Si O O Si Si Si O O Si O O O O Si Si O O O O O Si Si O Si O O O O O Si Si Si O Si Si Si Si O O O O O O Si O O O O O O O O O O Si Si Si O O Si O O Si O O O Si O O O O O Hf O O Hf O O O O Hf O O O O O O O Hf O Hf O Hf O O Hf O O Hf Hf Hf Hf O Hf Hf O O Hf O O Hf O O O O O O Hf Hf O Hf O O O O O Hf Hf Hf O O Hf O Hf O O Hf O O O O Nb Y O O O Y Nb Y O O O O O Y O O Y O O O Y", "tags": "1011010000011000100100010110010101111111100011011001010111101110100100012111122221221221111122111222111211122112121221212111211212122222122112221111111111111111111111", "positions_angstrom": [[9.753, 4.396, 10.049], [8.428, 9.501, 7.262], [1.152, 2.668, 9.511], [8.108, 7.503, 12.157], [6.46, 1.243, 5.785], [8.171, 0.792, 13.172], [7.334, 5.438, 5.502], [0.918, 10.482, 6.299], [5.293, 10.36, 8.03], [8.407, 6.592, 5.961], [3.147, 2.494, 5.868], [7.32, 3.489, 10.522], [9.161, 10.493, 14.183], [2.041, 4.934, 5.838], [6.105, 4.55, 7.752], [6.341, 0.931, 7.378], [4.894, 10.402, 9.611], [0.314, 2.493, 8.112], [7.405, 8.448, 7.957], [2.144, 10.277, 9.599], [0.814, 1.424, 7.022], [8.409, 8.034, 5.13], [5.873, 8.886, 7.569], [4.849, 5.207, 9.973], [0.693, 5.272, 6.706], [7.3, 7.448, 10.763], [3.28, 1.152, 11.39], [3.574, 0.929, 5.913], [9.287, 2.164, 8.505], [5.223, 2.639, 9.367], [3.861, 0.274, 7.389], [0.5, 6.856, 13.053], [2.281, 0.068, 5.401], [0.819, 9.511, 9.123], [0.645, 8.161, 14.081], [8.316, 4.718, 10.691], [3.635, 6.378, 12.032], [1.649, 6.703, 9.394], [9.07, 1.15, 9.784], [4.117, 2.29, 12.124], [3.483, 10.297, 10.502], [7.872, 6.982, 7.453], [10.147, 10.115, 5.351], [5.003, 0.852, 5.115], [9.964, 1.269, 14.868], [0.748, 8.019, 9.727], [0.218, 3.897, 7.371], [6.432, 2.176, 10.352], [3.574, 9.036, 11.443], [9.927, 5.966, 5.935], [1.153, 6.205, 7.934], [5.668, 7.461, 10.965], [7.592, 0.254, 5.125], [2.184, 8.475, 14.438], [3.555, 4.084, 7.879], [7.469, 0.977, 9.988], [3.25, 7.142, 9.424], [3.442, 3.698, 11.666], [0.206, 3.253, 10.701], [6.264, 4.364, 6.12], [4.324, 6.637, 10.543], [9.984, 10.337, 9.596], [7.676, 6.025, 10.077], [4.898, 4.13, 8.792], [9.672, 2.001, 11.093], [6.743, 2.852, 5.67], [3.355, 4.049, 6.253], [1.53, 5.599, 10.566], [0.94, 9.397, 7.503], [4.732, 4.597, 5.565], [8.635, 9.6, 5.652], [7.593, 8.523, 9.574], [4.895, 10.093, 21.625], [5.89, 10.015, 18.414], [9.51, 10.266, 17.752], [6.326, 2.601, 18.541], [2.365, 3.146, 19.322], [7.664, 1.346, 23.385], [2.366, 10.091, 21.419], [1.124, 3.093, 23.008], [7.664, 8.349, 23.397], [7.192, 2.912, 14.755], [7.664, 4.842, 23.391], [5.22, 4.847, 23.434], [9.058, 6.329, 13.543], [5.22, 8.341, 23.436], [4.899, 3.095, 21.62], [8.12, 7.906, 17.245], [8.835, 8.276, 19.82], [8.776, 4.836, 19.792], [1.189, 4.637, 19.004], [1.999, 1.643, 15.844], [6.369, 3.094, 23.014], [10.142, 10.092, 21.628], [4.731, 8.205, 18.178], [6.116, 6.853, 18.734], [8.261, 3.091, 18.956], [5.222, 1.346, 23.436], [7.615, 6.602, 21.436], [6.367, 10.093, 23.017], [9.347, 2.65, 17.374], [3.58, 8.544, 19.812], [6.943, 8.251, 15.505], [1.119, 6.594, 23.01], [4.903, 1.263, 18.069], [2.222, 10.123, 19.33], [1.299, 1.385, 18.651], [3.781, 8.343, 21.905], [6.363, 6.594, 23.017], [0.966, 9.774, 16.306], [8.833, 1.429, 19.828], [9.028, 8.345, 21.918], [9.115, 4.674, 14.774], [7.614, 10.095, 21.432], [8.255, 6.597, 18.949], [4.898, 6.595, 21.617], [10.476, 4.847, 23.438], [6.203, 9.044, 13.843], [2.417, 8.346, 23.383], [3.661, 1.285, 19.747], [10.144, 6.597, 21.624], [1.776, 6.52, 19.202], [10.625, 1.208, 16.898], [3.662, 3.12, 17.735], [3.784, 4.844, 21.902], [5.104, 8.237, 16.188], [10.104, 7.567, 15.236], [2.37, 3.096, 21.419], [1.151, 8.541, 18.799], [2.417, 4.84, 23.376], [2.828, 10.338, 15.672], [3.786, 1.344, 21.902], [9.032, 4.846, 21.917], [10.477, 1.345, 23.437], [10.146, 3.097, 21.624], [1.122, 10.091, 23.009], [7.527, 4.816, 17.498], [9.034, 1.345, 21.914], [2.417, 1.341, 23.373], [3.69, 4.701, 19.835], [10.165, 8.414, 17.212], [2.368, 6.6, 21.423], [10.475, 8.342, 23.441], [7.619, 3.099, 21.43], [8.578, 4.787, 12.297], [2.254, 4.99, 12.352], [7.904, 10.088, 19.199], [3.411, 10.038, 17.64], [4.819, 1.265, 16.087], [10.275, 9.467, 13.539], [5.978, 0.82, 14.153], [7.272, 4.56, 15.646], [4.191, 8.355, 13.318], [3.956, 10.339, 14.055], [7.284, 6.396, 14.747], [8.218, 9.834, 15.325], [10.261, 6.636, 18.213], [5.368, 4.628, 15.935], [5.117, 4.875, 18.212], [4.302, 2.393, 13.698], [5.706, 1.894, 11.782], [9.115, 2.815, 13.492], [3.349, 6.617, 17.957], [2.459, 4.77, 14.135], [0.725, 3.633, 12.192], [3.518, 3.247, 15.494]]}, "run_times": ["melt and quench of 2 cells with the learned potential PET-MAD, 64 runs (166 atoms): 2,129 to 5,341 s each on 4 vCPUs (AMD EPYC, Intel Xeon).", "r²SCAN relaxation, 128 runs (166 atoms): 112 to 781 s each on 16 vCPUs (AMD EPYC, Intel Xeon).", "HSE06 single point, 4 runs (166 atoms): 390 to 720 s each on 16 vCPUs (AMD EPYC, Intel Xeon)."]}